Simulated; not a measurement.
{"formula": "EuCuP", "space_group": "P6_3/mmc", "property": "electric field gradients and quadrupole couplings", "method": {"name": "r²SCAN", "program": "dft", "known_error": "In our tests on 74 crystals, none a known magnet or with a U, 83 quadrupole couplings lay typically 10% from the measured ones, but small ones can be far off, and in four salts with nearly degenerate d orbitals Fe's Mössbauer splittings were mostly 1.6 to 3 times too large."}, "notes": ["The gradients are for atoms at rest. Vzz is the tensor's principal value of largest size. A coupling is the size of eQVzz/h, for the isotope's tabulated quadrupole moment Q (Stone, IAEA, INDC(NDS)-0833, 2021).", "Spin–orbit coupling is left out, which can move the gradients at and beside Eu. In our tests it moved some heavy elements' by next to nothing, and Bi's in Bi₂Se₃ by over half.", "We haven't compared a gradient at Eu with measurement, so the known error doesn't cover it.", "The gradients are those of the magnetic state, whose order, uneven filling of the orbitals or slight distortion can give a site a gradient or an asymmetry that the structure's symmetry forbids. Where it makes a site's atoms differ, the largest is given. An NQR line leaves out the hyperfine field of that order, which would split it.", "The remaining notes are on the crystal's structure and ground state.", "r²SCAN puts Eu's filled 4f levels too high, which narrows the gap of a compound of divalent Eu or closes it, and its volume can be 5% too small.", "r²SCAN can choose the wrong magnetic order in a metal."], "caution": "Some of these results are doubtful; see the notes after them.", "structure": {"cell": {"a": 4.032, "c": 8.267}, "sites": [["Eu", "2a", 0, 0, 0], ["Cu", "2c", "1/3", "2/3", 0.25], ["P", "2d", "1/3", "2/3", 0.75]], "relaxed_in": "r²SCAN", "starting_structure": "a calculated one from the Materials Project"}, "values": {"sites": {"Eu": {"Vzz_1e21_V_per_m2": -4.52, "asymmetry": 0.0, "isotope": "151Eu", "quadrupole_coupling_size_MHz": 98.7, "highest_NQR_line_MHz": 29.6}, "Cu": {"Vzz_1e21_V_per_m2": 9.33, "asymmetry": 0.0, "Vzz_axis": "along c", "isotope": "63Cu", "quadrupole_coupling_size_MHz": 49.7, "highest_NQR_line_MHz": 24.8}, "P": {"Vzz_1e21_V_per_m2": -1.84, "asymmetry": 0.0}}}, "ground_state": {"method": "r²SCAN", "program": "dft", "energy_above_hull_meV_per_atom": 0, "magnetic_order": "ferromagnetic"}, "notes_on_the_results": {"notes": ["By Löwdin's projections, Cu's d orbitals hold 9.70 electrons, and dxy + dx²−y² − (dxz + dyz)/2 − dz² is −0.03, with z along the axis of Vzz. These counts move charge from anions to cations, so they compare only between sites with like neighbours, and to about 0.03 electron. A positive imbalance makes Vzz more positive, but uneven p orbitals, which aren't counted, often outweigh it.", "At Eu and P, a coarser mesh of k-points may change the gradient by up to a quarter, or by 0.04 × 10²¹ V/m² where it is small."]}, "run_times": {"this_property": ["r²SCAN single point with electric field gradients, 2 runs (6 atoms, spin-polarised): 26 s (2,048 k-points) and 44 s (4,000 k-points) on 16 vCPUs (AMD EPYC).", "r²SCAN single point (6 atoms, 864 k-points, spin-polarised): 58 s on 4 vCPUs (AMD EPYC).", "Together these used 23 vCPU-minutes."]}}